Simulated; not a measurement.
{"material": "amorphous Ba₀.₈Ga₀.₂O₀.₉₄N₀.₁ on 4H-SiC", "family": "amorphous insulators on GaN and silicon carbide", "design": {"channel": "4H-SiC", "host": "Ba", "guest": "Ga", "share": 0.2, "nitrogen": 0.1}, "what": "one periodic stack of amorphous Ba₀.₈Ga₀.₂O₀.₉₄N₀.₁ and 4H-SiC(0001), with two interfaces", "formula": "Ba36Ga9C120H24N5O54Si120", "method": "Quenched from the melt with the learned potential PET-MAD, and partly relaxed in r²SCAN with the channel's inner planes held. The barriers use this stack's line-up, HSE06 edges for the channel, and dielectric-dependent PBE0 edges for the vibrating glass. The channel is two mirrored halves, whose backs are capped with hydrogen and face each other across a gap.", "check_against_measurements": {"summary": "Barriers for holes were compared with 18 photoemission values from three groups, mostly of simple oxides on GaN. A change of insulator within one group's values was 0.63 eV off, against 1.03 eV for predicting no change, but among the metal oxides alone it was hardly better than predicting no change. Barriers for electrons failed the same check (1.6 eV off, no better than no change), and oxynitrides, the interface's own dipole and the other properties are unchecked.", "properties": {"barrier for holes": {"bar": "missed, with an error in a change of 0.63 eV, where 0.5 was allowed and predicting no change gives 1.03", "least_change_taken_as_resolved": "0.65 eV"}}, "failed": {"barrier for electrons": "an error in a change of 1.63 eV, against a bar of 0.50 and 1.60 for predicting no change"}}, "known_limit": "Against 12 measured cases on GaN and SiC, ten of this method's conduction edges were within about 0.8 eV, as often high as low. MgO's was about 3 eV too low, and that of an oxide of Al and Ti 1.5 eV too high. So a change in the barrier for electrons between insulators was no better than predicting none.", "caveats": ["By our own rule, a cell is partly crystallised if its cations' strongest Bragg peak is over half a perfect crystal's. Glassy ones have 0.15 to 0.4 of it, and some lie between.", "The hybrid's gaps of these glasses can miss those of real films by about 2 eV either way. Silica's is 9.9 eV against a measured 8.9 (Afanas'ev and Stesmans, 2000), and MgO's barriers on GaN are 2.3 eV for holes and 0.1 for electrons, against a measured 1.2 and 2.8 (Supardan and colleagues, 2019)."], "quench_ps": 13.8, "partly_crystallised": false, "strongest_bragg_peak_of_the_cations": 0.272, "barriers_ev": {"electrons": -1.276, "holes": 1.085}, "r2scan_gap_at_one_k_point_ev": 0.546, "largest_force_left_ev_angstrom": 0.121, "structure_from_learned_potential": {"lattice_angstrom": [[9.228, 5.328, 0.0], [-9.228, 5.328, 0.0], [0.0, 0.0, 52.567]], "sites_fractional": [["Si", 0.9973, 0.4956, 0.5216], ["Si", 0.168, 0.8424, 0.5236], ["Si", 0.9985, 0.0224, 0.5181], ["Si", 0.1441, 0.3114, 0.5178], ["Si", 0.3276, 0.663, 0.5239], ["Si", 0.3304, 0.1709, 0.5217], ["Si", 0.4986, 0.4995, 0.5226], ["Si", 0.673, 0.8352, 0.5217], ["Si", 0.5073, 0.9992, 0.5273], ["Si", 0.6677, 0.3352, 0.523], ["Si", 0.8333, 0.6682, 0.5222], ["Si", 0.8541, 0.1675, 0.5185], ["C", 0.1639, 0.6697, 0.5111], ["C", 0.3387, 0.0044, 0.5115], ["C", 0.1708, 0.1661, 0.5058], ["C", 0.3245, 0.4912, 0.5118], ["C", 0.4992, 0.8295, 0.5115], ["C", 0.5013, 0.3343, 0.5102], ["C", 0.6651, 0.6645, 0.5098], ["C", 0.8271, 0.996, 0.5059], ["C", 0.6755, 0.1686, 0.5126], ["C", 0.8332, 0.5017, 0.51], ["C", 0.9986, 0.8424, 0.5116], ["C", 0.9998, 0.3393, 0.5058], ["Si", 0.1667, 0.6679, 0.4745], ["Si", 0.335, 0.0004, 0.4748], ["Si", 0.1679, 0.1664, 0.4715], ["Si", 0.3319, 0.4986, 0.4742], ["Si", 0.4993, 0.8331, 0.4748], ["Si", 0.5005, 0.3336, 0.474], ["Si", 0.6662, 0.666, 0.4738], ["Si", 0.8315, 0.9987, 0.4716], ["Si", 0.6678, 0.1666, 0.4747], ["Si", 0.8329, 0.5, 0.4739], ["Si", 0.9998, 0.8351, 0.4741], ["Si", 0.9998, 0.3348, 0.4715], ["C", 0.1667, 0.5, 0.4616], ["C", 0.3333, 0.8333, 0.4616], ["C", 0.1667, 1.0, 0.4616], ["C", 0.3333, 0.3333, 0.4616], ["C", 0.5, 0.6667, 0.4616], ["C", 0.5, 0.1667, 0.4616], ["C", 0.6667, 0.5, 0.4616], ["C", 0.8333, 0.8333, 0.4616], ["C", 0.6667, 1.0, 0.4616], ["C", 0.8333, 0.3333, 0.4616], ["C", 0.0, 0.6667, 0.4616], ["C", 0.0, 0.1667, 0.4616], ["Si", 0.1667, 0.5, 0.4255], ["Si", 0.3333, 0.8333, 0.4255], ["Si", 0.1667, 1.0, 0.4255], ["Si", 0.3333, 0.3333, 0.4255], ["Si", 0.5, 0.6667, 0.4255], ["Si", 0.5, 0.1667, 0.4255], ["Si", 0.6667, 0.5, 0.4255], ["Si", 0.8333, 0.8333, 0.4255], ["Si", 0.6667, 1.0, 0.4255], ["Si", 0.8333, 0.3333, 0.4255], ["Si", 0.0, 0.6667, 0.4255], ["Si", 0.0, 0.1667, 0.4255], ["C", 0.1667, 0.6667, 0.4135], ["C", 0.3333, 0.0, 0.4135], ["C", 0.1667, 0.1667, 0.4135], ["C", 0.3333, 0.5, 0.4135], ["C", 0.5, 0.8333, 0.4135], ["C", 0.5, 0.3333, 0.4135], ["C", 0.6667, 0.6667, 0.4135], ["C", 0.8333, 0.0, 0.4135], ["C", 0.6667, 0.1667, 0.4135], ["C", 0.8333, 0.5, 0.4135], ["C", 0.0, 0.8333, 0.4135], ["C", 0.0, 0.3333, 0.4135], ["Si", 0.1667, 0.6667, 0.3776], ["Si", 0.3333, 0.0, 0.3776], ["Si", 0.1667, 0.1667, 0.3776], ["Si", 0.3333, 0.5, 0.3776], ["Si", 0.5, 0.8333, 0.3776], ["Si", 0.5, 0.3333, 0.3776], ["Si", 0.6667, 0.6667, 0.3776], ["Si", 0.8333, 0.0, 0.3776], ["Si", 0.6667, 0.1667, 0.3776], ["Si", 0.8333, 0.5, 0.3776], ["Si", 0.0, 0.8333, 0.3776], ["Si", 0.0, 0.3333, 0.3776], ["C", 1.0, 0.5, 0.3658], ["C", 0.1667, 0.8333, 0.3658], ["C", 0.0, 0.0, 0.3658], ["C", 0.1667, 0.3333, 0.3658], ["C", 0.3333, 0.6667, 0.3658], ["C", 0.3333, 0.1667, 0.3658], ["C", 0.5, 0.5, 0.3658], ["C", 0.6667, 0.8333, 0.3658], ["C", 0.5, 1.0, 0.3658], ["C", 0.6667, 0.3333, 0.3658], ["C", 0.8333, 0.6667, 0.3658], ["C", 0.8333, 0.1667, 0.3658], ["Si", 1.0, 0.5, 0.3297], ["Si", 0.1667, 0.8333, 0.3297], ["Si", 0.0, 0.0, 0.3297], ["Si", 0.1667, 0.3333, 0.3297], ["Si", 0.3333, 0.6667, 0.3297], ["Si", 0.3333, 0.1667, 0.3297], ["Si", 0.5, 0.5, 0.3297], ["Si", 0.6667, 0.8333, 0.3297], ["Si", 0.5, 1.0, 0.3297], ["Si", 0.6667, 0.3333, 0.3297], ["Si", 0.8333, 0.6667, 0.3297], ["Si", 0.8333, 0.1667, 0.3297], ["C", 0.1667, 0.6667, 0.3177], ["C", 0.3333, 0.0, 0.3177], ["C", 0.1667, 0.1667, 0.3177], ["C", 0.3333, 0.5, 0.3177], ["C", 0.5, 0.8333, 0.3177], ["C", 0.5, 0.3333, 0.3177], ["C", 0.6667, 0.6667, 0.3177], ["C", 0.8333, 0.0, 0.3177], ["C", 0.6667, 0.1667, 0.3177], ["C", 0.8333, 0.5, 0.3177], ["C", 0.0, 0.8333, 0.3177], ["C", 0.0, 0.3333, 0.3177], ["H", 0.1667, 0.6667, 0.2974], ["H", 0.3333, 0.0, 0.2974], ["H", 0.1667, 0.1667, 0.2974], ["H", 0.3333, 0.5, 0.2974], ["H", 0.5, 0.8333, 0.2974], ["H", 0.5, 0.3333, 0.2974], ["H", 0.6667, 0.6667, 0.2974], ["H", 0.8333, 0.0, 0.2974], ["H", 0.6667, 0.1667, 0.2974], ["H", 0.8333, 0.5, 0.2974], ["H", 0.0, 0.8333, 0.2974], ["H", 0.0, 0.3333, 0.2974], ["Si", 0.9986, 0.4988, 0.9984], ["Si", 0.1711, 0.8376, 0.9979], ["Si", 0.0023, 0.0029, 0.9995], ["Si", 0.1652, 0.3337, 0.0109], ["Si", 0.3265, 0.6628, 0.9987], ["Si", 0.3361, 0.174, 0.9993], ["Si", 0.4959, 0.4983, 0.0005], ["Si", 0.6664, 0.8326, 0.9975], ["Si", 0.5025, 0.008, 0.9975], ["Si", 0.6671, 0.3424, 0.9989], ["Si", 0.8384, 0.6701, 0.999], ["Si", 0.834, 0.1658, 0.0002], ["C", 0.1643, 0.6672, 0.0111], ["C", 0.3354, 0.0049, 0.0108], ["C", 0.1667, 0.1667, 0.013], ["C", 0.332, 0.5022, 0.0135], ["C", 0.4976, 0.8338, 0.0098], ["C", 0.4997, 0.3356, 0.0125], ["C", 0.6665, 0.6666, 0.011], ["C", 0.8334, 0.9991, 0.0117], ["C", 0.669, 0.1717, 0.0109], ["C", 0.8361, 0.503, 0.0118], ["C", 0.0043, 0.8381, 0.0112], ["C", 0.998, 0.3338, 0.0128], ["Si", 0.1661, 0.6677, 0.0471], ["Si", 0.3343, 0.0007, 0.047], ["Si", 0.1667, 0.1648, 0.049], ["Si", 0.3347, 0.5022, 0.0492], ["Si", 0.4995, 0.834, 0.0466], ["Si", 0.5008, 0.3336, 0.0478], ["Si", 0.6672, 0.6668, 0.0471], ["Si", 0.8323, 0.9985, 0.0475], ["Si", 0.6662, 0.167, 0.0471], ["Si", 0.8339, 0.501, 0.0473], ["Si", 0.0006, 0.8337, 0.0472], ["Si", 0.998, 0.3337, 0.049], ["C", 0.1667, 0.5, 0.0598], ["C", 0.3333, 0.8333, 0.0598], ["C", 0.1667, 1.0, 0.0598], ["C", 0.3333, 0.3333, 0.0598], ["C", 0.5, 0.6667, 0.0598], ["C", 0.5, 0.1667, 0.0598], ["C", 0.6667, 0.5, 0.0598], ["C", 0.8333, 0.8333, 0.0598], ["C", 0.6667, 1.0, 0.0598], ["C", 0.8333, 0.3333, 0.0598], ["C", 0.0, 0.6667, 0.0598], ["C", 0.0, 0.1667, 0.0598], ["Si", 0.1667, 0.5, 0.0958], ["Si", 0.3333, 0.8333, 0.0958], ["Si", 0.1667, 1.0, 0.0958], ["Si", 0.3333, 0.3333, 0.0958], ["Si", 0.5, 0.6667, 0.0958], ["Si", 0.5, 0.1667, 0.0958], ["Si", 0.6667, 0.5, 0.0958], ["Si", 0.8333, 0.8333, 0.0958], ["Si", 0.6667, 1.0, 0.0958], ["Si", 0.8333, 0.3333, 0.0958], ["Si", 0.0, 0.6667, 0.0958], ["Si", 0.0, 0.1667, 0.0958], ["C", 0.1667, 0.6667, 0.1078], ["C", 0.3333, 0.0, 0.1078], ["C", 0.1667, 0.1667, 0.1078], ["C", 0.3333, 0.5, 0.1078], ["C", 0.5, 0.8333, 0.1078], ["C", 0.5, 0.3333, 0.1078], ["C", 0.6667, 0.6667, 0.1078], ["C", 0.8333, 0.0, 0.1078], ["C", 0.6667, 0.1667, 0.1078], ["C", 0.8333, 0.5, 0.1078], ["C", 0.0, 0.8333, 0.1078], ["C", 0.0, 0.3333, 0.1078], ["Si", 0.1667, 0.6667, 0.1437], ["Si", 0.3333, 0.0, 0.1437], ["Si", 0.1667, 0.1667, 0.1437], ["Si", 0.3333, 0.5, 0.1437], ["Si", 0.5, 0.8333, 0.1437], ["Si", 0.5, 0.3333, 0.1437], ["Si", 0.6667, 0.6667, 0.1437], ["Si", 0.8333, 0.0, 0.1437], ["Si", 0.6667, 0.1667, 0.1437], ["Si", 0.8333, 0.5, 0.1437], ["Si", 0.0, 0.8333, 0.1437], ["Si", 0.0, 0.3333, 0.1437], ["C", 1.0, 0.5, 0.1556], ["C", 0.1667, 0.8333, 0.1556], ["C", 0.0, 0.0, 0.1556], ["C", 0.1667, 0.3333, 0.1556], ["C", 0.3333, 0.6667, 0.1556], ["C", 0.3333, 0.1667, 0.1556], ["C", 0.5, 0.5, 0.1556], ["C", 0.6667, 0.8333, 0.1556], ["C", 0.5, 1.0, 0.1556], ["C", 0.6667, 0.3333, 0.1556], ["C", 0.8333, 0.6667, 0.1556], ["C", 0.8333, 0.1667, 0.1556], ["Si", 1.0, 0.5, 0.1916], ["Si", 0.1667, 0.8333, 0.1916], ["Si", 0.0, 0.0, 0.1916], ["Si", 0.1667, 0.3333, 0.1916], ["Si", 0.3333, 0.6667, 0.1916], ["Si", 0.3333, 0.1667, 0.1916], ["Si", 0.5, 0.5, 0.1916], ["Si", 0.6667, 0.8333, 0.1916], ["Si", 0.5, 1.0, 0.1916], ["Si", 0.6667, 0.3333, 0.1916], ["Si", 0.8333, 0.6667, 0.1916], ["Si", 0.8333, 0.1667, 0.1916], ["C", 0.1667, 0.6667, 0.2036], ["C", 0.3333, 0.0, 0.2036], ["C", 0.1667, 0.1667, 0.2036], ["C", 0.3333, 0.5, 0.2036], ["C", 0.5, 0.8333, 0.2036], ["C", 0.5, 0.3333, 0.2036], ["C", 0.6667, 0.6667, 0.2036], ["C", 0.8333, 0.0, 0.2036], ["C", 0.6667, 0.1667, 0.2036], ["C", 0.8333, 0.5, 0.2036], ["C", 0.0, 0.8333, 0.2036], ["C", 0.0, 0.3333, 0.2036], ["H", 0.1667, 0.6667, 0.2239], ["H", 0.3333, 0.0, 0.2239], ["H", 0.1667, 0.1667, 0.2239], ["H", 0.3333, 0.5, 0.2239], ["H", 0.5, 0.8333, 0.2239], ["H", 0.5, 0.3333, 0.2239], ["H", 0.6667, 0.6667, 0.2239], ["H", 0.8333, 0.0, 0.2239], ["H", 0.6667, 0.1667, 0.2239], ["H", 0.8333, 0.5, 0.2239], ["H", 0.0, 0.8333, 0.2239], ["H", 0.0, 0.3333, 0.2239], ["Ga", 0.1603, 0.0025, 0.6343], ["Ga", 0.3644, 0.1314, 0.7423], ["O", 0.7233, 0.4561, 0.9046], ["Ba", 0.9715, 0.1514, 0.6423], ["O", 0.4659, 0.1496, 0.893], ["O", 0.8327, 0.6595, 0.5538], ["O", 0.672, 0.5265, 0.6036], ["O", 0.3181, 0.1903, 0.9693], ["O", 0.5083, 0.5089, 0.5542], ["O", 0.0126, 0.6503, 0.7802], ["Ba", 0.4862, 0.2568, 0.6885], ["Ba", 0.157, 0.6396, 0.8176], ["O", 0.1907, 0.4009, 0.6588], ["O", 0.315, 0.6448, 0.5546], ["Ba", 0.4194, 0.0583, 0.8003], ["O", 0.8809, 0.0797, 0.9219], ["Ba", 0.0333, 0.0073, 0.7135], ["Ba", 0.2227, 0.3724, 0.5756], ["O", 0.6623, 0.3463, 0.5546], ["O", 0.5213, 0.1135, 0.7539], ["O", 0.0916, 0.8468, 0.6115], ["O", 0.0181, 0.3661, 0.6098], ["Ba", 0.1852, 0.0573, 0.8606], ["O", 0.9864, 0.4549, 0.5516], ["Ba", 0.7967, 0.2139, 0.5778], ["Ba", 0.2891, 0.4493, 0.7045], ["N", 0.5709, 0.4475, 0.8592], ["O", 0.054, 0.8563, 0.8967], ["O", 0.1791, 0.618, 0.7124], ["Ba", 0.6228, 0.6413, 0.7527], ["O", 0.4017, 0.6456, 0.7704], ["O", 0.0905, 0.1306, 0.8192], ["Ba", 0.7879, 0.399, 0.7846], ["O", 0.6993, 0.7847, 0.7959], ["O", 0.6624, 0.3612, 0.9686], ["Ba", 0.652, 0.0355, 0.7189], ["O", 0.0271, 0.2267, 0.7072], ["O", 0.5086, 0.0248, 0.9664], ["Ba", 0.4161, 0.4174, 0.6319], ["O", 0.7468, 0.8383, 0.72], ["Ba", 0.2145, 0.3552, 0.9503], ["O", 0.7408, 0.0116, 0.6146], ["Ba", 0.6774, 0.7754, 0.6748], ["O", 0.8538, 0.6768, 0.9684], ["Ba", 0.0084, 0.651, 0.9371], ["Ga", 0.7681, 0.9792, 0.895], ["Ba", 0.5387, 0.793, 0.5851], ["O", 0.3509, 0.0789, 0.6449], ["O", 0.5317, 0.377, 0.796], ["Ba", 0.7839, 0.3452, 0.8594], ["O", 0.4606, 0.4877, 0.9705], ["O", 0.7876, 0.1085, 0.8706], ["Ba", 0.6428, 0.5905, 0.9395], ["O", 0.0143, 0.929, 0.6599], ["O", 0.1798, 0.8403, 0.9669], ["Ba", 0.5891, 0.0636, 0.6449], ["O", 0.1612, 0.1485, 0.6136], ["O", 0.6989, 0.2237, 0.6838], ["O", 0.3198, 0.591, 0.6134], ["O", 0.0673, 0.5914, 0.6488], ["Ba", 0.9632, 0.4068, 0.6895], ["Ba", 0.4068, 0.5609, 0.8727], ["Ba", 0.24, 0.7584, 0.7501], ["O", 0.174, 0.8802, 0.8303], ["Ga", 0.8434, 0.0019, 0.9543], ["O", 0.4454, 0.8282, 0.8185], ["Ga", 0.5263, 0.3462, 0.8918], ["O", 0.9949, 0.4736, 0.968], ["Ba", 0.358, 0.0614, 0.5833], ["O", 0.3083, 0.6314, 0.9682], ["Ba", 0.0008, 0.8822, 0.7949], ["Ba", 0.2514, 0.0387, 0.9325], ["N", 0.9991, 0.1675, 0.5418], ["O", 0.853, 0.1689, 0.9694], ["Ba", 0.8197, 0.7041, 0.8763], ["N", 0.6755, 0.8387, 0.9648], ["Ba", 0.1188, 0.6479, 0.584], ["O", 0.6193, 0.1611, 0.8306], ["O", 0.7232, 0.8582, 0.5512], ["Ba", 0.9614, 0.9251, 0.5767], ["Ba", 0.2549, 0.8152, 0.6783], ["O", 0.2119, 0.0575, 0.7659], ["O", 0.3999, 0.317, 0.7332], ["Ba", 0.8404, 0.1038, 0.8219], ["Ba", 0.8824, 0.653, 0.6372], ["O", 0.3911, 0.3845, 0.9082], ["Ga", 0.521, 0.4443, 0.8265], ["N", 0.5226, 0.0032, 0.559], ["Ga", 0.6681, 0.5093, 0.5696], ["O", 0.1591, 0.8537, 0.5544], ["O", 0.5201, 0.8821, 0.6793], ["O", 0.9346, 0.3833, 0.819], ["O", 0.295, 0.0066, 0.714], ["Ba", 0.466, 0.82, 0.9397], ["Ba", 0.7169, 0.2406, 0.9369], ["Ga", 0.503, 0.7153, 0.8017], ["O", 0.4141, 0.5388, 0.822], ["O", 0.5446, 0.5091, 0.6721], ["O", 0.2992, 0.189, 0.5515], ["Ba", 0.2568, 0.3145, 0.7843], ["Ba", 0.4967, 0.9651, 0.8616], ["O", 0.015, 0.0261, 0.9682], ["Ga", 0.1535, 0.4973, 0.6332], ["N", 0.6246, 0.7909, 0.8917]]}, "structure_after_r2scan": {"lattice_angstrom": [[9.228, 5.328, 0.0], [-9.228, 5.328, 0.0], [0.0, 0.0, 52.567]], "sites_fractional": [["Si", 0.9967, 0.4932, 0.5215], ["Si", 0.1679, 0.8403, 0.5235], ["Si", 0.9986, 0.0215, 0.5177], ["Si", 0.1443, 0.3108, 0.5173], ["Si", 0.3283, 0.6615, 0.5236], ["Si", 0.3292, 0.1693, 0.5215], ["Si", 0.4993, 0.499, 0.5223], ["Si", 0.6746, 0.8349, 0.5214], ["Si", 0.5069, 0.9966, 0.5269], ["Si", 0.6665, 0.3329, 0.523], ["Si", 0.8324, 0.6655, 0.5224], ["Si", 0.854, 0.1662, 0.5179], ["C", 0.1641, 0.6681, 0.5112], ["C", 0.3382, 0.003, 0.5116], ["C", 0.171, 0.1653, 0.5056], ["C", 0.3254, 0.4907, 0.5116], ["C", 0.4999, 0.8285, 0.5115], ["C", 0.5006, 0.3331, 0.5102], ["C", 0.6658, 0.6639, 0.5098], ["C", 0.827, 0.9947, 0.5056], ["C", 0.6744, 0.1668, 0.5127], ["C", 0.8327, 0.4997, 0.5102], ["C", 0.9982, 0.8403, 0.5118], ["C", 0.9997, 0.3385, 0.5056], ["Si", 0.1666, 0.6676, 0.4745], ["Si", 0.3349, 0.0003, 0.4748], ["Si", 0.168, 0.1662, 0.4714], ["Si", 0.3316, 0.4978, 0.4741], ["Si", 0.4994, 0.8326, 0.4748], ["Si", 0.5004, 0.3333, 0.474], ["Si", 0.6663, 0.6657, 0.4738], ["Si", 0.8314, 0.9985, 0.4714], ["Si", 0.6682, 0.1664, 0.4746], ["Si", 0.8329, 0.4998, 0.474], ["Si", 0.9995, 0.8351, 0.4741], ["Si", 0.9998, 0.3349, 0.4714], ["C", 0.1667, 0.5, 0.4616], ["C", 0.3333, 0.8333, 0.4616], ["C", 0.1667, 1.0, 0.4616], ["C", 0.3333, 0.3333, 0.4616], ["C", 0.5, 0.6667, 0.4616], ["C", 0.5, 0.1667, 0.4616], ["C", 0.6667, 0.5, 0.4616], ["C", 0.8333, 0.8333, 0.4616], ["C", 0.6667, 1.0, 0.4616], ["C", 0.8333, 0.3333, 0.4616], ["C", 0.0, 0.6667, 0.4616], ["C", 0.0, 0.1667, 0.4616], ["Si", 0.1667, 0.5, 0.4255], ["Si", 0.3333, 0.8333, 0.4255], ["Si", 0.1667, 1.0, 0.4255], ["Si", 0.3333, 0.3333, 0.4255], ["Si", 0.5, 0.6667, 0.4255], ["Si", 0.5, 0.1667, 0.4255], ["Si", 0.6667, 0.5, 0.4255], ["Si", 0.8333, 0.8333, 0.4255], ["Si", 0.6667, 1.0, 0.4255], ["Si", 0.8333, 0.3333, 0.4255], ["Si", 0.0, 0.6667, 0.4255], ["Si", 0.0, 0.1667, 0.4255], ["C", 0.1667, 0.6667, 0.4135], ["C", 0.3333, 0.0, 0.4135], ["C", 0.1667, 0.1667, 0.4135], ["C", 0.3333, 0.5, 0.4135], ["C", 0.5, 0.8333, 0.4135], ["C", 0.5, 0.3333, 0.4135], ["C", 0.6667, 0.6667, 0.4135], ["C", 0.8333, 0.0, 0.4135], ["C", 0.6667, 0.1667, 0.4135], ["C", 0.8333, 0.5, 0.4135], ["C", 0.0, 0.8333, 0.4135], ["C", 0.0, 0.3333, 0.4135], ["Si", 0.1667, 0.6667, 0.3776], ["Si", 0.3333, 0.0, 0.3776], ["Si", 0.1667, 0.1667, 0.3776], ["Si", 0.3333, 0.5, 0.3776], ["Si", 0.5, 0.8333, 0.3776], ["Si", 0.5, 0.3333, 0.3776], ["Si", 0.6667, 0.6667, 0.3776], ["Si", 0.8333, 0.0, 0.3776], ["Si", 0.6667, 0.1667, 0.3776], ["Si", 0.8333, 0.5, 0.3776], ["Si", 0.0, 0.8333, 0.3776], ["Si", 0.0, 0.3333, 0.3776], ["C", 1.0, 0.5, 0.3658], ["C", 0.1667, 0.8333, 0.3658], ["C", 0.0, 0.0, 0.3658], ["C", 0.1667, 0.3333, 0.3658], ["C", 0.3333, 0.6667, 0.3658], ["C", 0.3333, 0.1667, 0.3658], ["C", 0.5, 0.5, 0.3658], ["C", 0.6667, 0.8333, 0.3658], ["C", 0.5, 1.0, 0.3658], ["C", 0.6667, 0.3333, 0.3658], ["C", 0.8333, 0.6667, 0.3658], ["C", 0.8333, 0.1667, 0.3658], ["Si", 1.0, 0.5, 0.3297], ["Si", 0.1667, 0.8333, 0.3297], ["Si", 0.0, 0.0, 0.3297], ["Si", 0.1667, 0.3333, 0.3297], ["Si", 0.3333, 0.6667, 0.3297], ["Si", 0.3333, 0.1667, 0.3297], ["Si", 0.5, 0.5, 0.3297], ["Si", 0.6667, 0.8333, 0.3297], ["Si", 0.5, 1.0, 0.3297], ["Si", 0.6667, 0.3333, 0.3297], ["Si", 0.8333, 0.6667, 0.3297], ["Si", 0.8333, 0.1667, 0.3297], ["C", 0.1667, 0.6667, 0.3177], ["C", 0.3333, 0.0, 0.3177], ["C", 0.1667, 0.1667, 0.3177], ["C", 0.3333, 0.5, 0.3177], ["C", 0.5, 0.8333, 0.3177], ["C", 0.5, 0.3333, 0.3177], ["C", 0.6667, 0.6667, 0.3177], ["C", 0.8333, 0.0, 0.3177], ["C", 0.6667, 0.1667, 0.3177], ["C", 0.8333, 0.5, 0.3177], ["C", 0.0, 0.8333, 0.3177], ["C", 0.0, 0.3333, 0.3177], ["H", 0.1667, 0.6667, 0.2974], ["H", 0.3333, 0.0, 0.2974], ["H", 0.1667, 0.1667, 0.2974], ["H", 0.3333, 0.5, 0.2974], ["H", 0.5, 0.8333, 0.2974], ["H", 0.5, 0.3333, 0.2974], ["H", 0.6667, 0.6667, 0.2974], ["H", 0.8333, 0.0, 0.2974], ["H", 0.6667, 0.1667, 0.2974], ["H", 0.8333, 0.5, 0.2974], ["H", 0.0, 0.8333, 0.2974], ["H", 0.0, 0.3333, 0.2974], ["Si", 0.9965, 0.496, 0.9987], ["Si", 0.1709, 0.8374, 0.9985], ["Si", 0.0019, 0.0009, 0.0], ["Si", 0.1647, 0.3331, 0.0112], ["Si", 0.3242, 0.6611, 0.9985], ["Si", 0.3354, 0.1722, 0.9998], ["Si", 0.4953, 0.4971, 0.0003], ["Si", 0.6662, 0.8294, 0.9981], ["Si", 0.5019, 0.0052, 0.9973], ["Si", 0.6654, 0.3394, 0.9989], ["Si", 0.8388, 0.6682, 0.9991], ["Si", 0.8348, 0.1638, 0.0008], ["C", 0.163, 0.6658, 0.011], ["C", 0.3361, 0.0041, 0.011], ["C", 0.1663, 0.1661, 0.0131], ["C", 0.3317, 0.5016, 0.0132], ["C", 0.4969, 0.8318, 0.0095], ["C", 0.4992, 0.3344, 0.0125], ["C", 0.6664, 0.6642, 0.011], ["C", 0.8325, 0.9967, 0.012], ["C", 0.6686, 0.1695, 0.0106], ["C", 0.8343, 0.5004, 0.0117], ["C", 0.0037, 0.8364, 0.0114], ["C", 0.9975, 0.3325, 0.0131], ["Si", 0.1657, 0.6672, 0.0471], ["Si", 0.3346, 0.0007, 0.0471], ["Si", 0.1665, 0.1649, 0.0492], ["Si", 0.3345, 0.5019, 0.0492], ["Si", 0.4991, 0.8335, 0.0465], ["Si", 0.5008, 0.3335, 0.0478], ["Si", 0.6672, 0.6661, 0.0472], ["Si", 0.8321, 0.9979, 0.0477], ["Si", 0.6661, 0.1666, 0.0471], ["Si", 0.8336, 0.5006, 0.0474], ["Si", 0.0003, 0.8333, 0.0474], ["Si", 0.998, 0.3335, 0.0492], ["C", 0.1667, 0.5, 0.0598], ["C", 0.3333, 0.8333, 0.0598], ["C", 0.1667, 1.0, 0.0598], ["C", 0.3333, 0.3333, 0.0598], ["C", 0.5, 0.6667, 0.0598], ["C", 0.5, 0.1667, 0.0598], ["C", 0.6667, 0.5, 0.0598], ["C", 0.8333, 0.8333, 0.0598], ["C", 0.6667, 1.0, 0.0598], ["C", 0.8333, 0.3333, 0.0598], ["C", 0.0, 0.6667, 0.0598], ["C", 0.0, 0.1667, 0.0598], ["Si", 0.1667, 0.5, 0.0958], ["Si", 0.3333, 0.8333, 0.0958], ["Si", 0.1667, 1.0, 0.0958], ["Si", 0.3333, 0.3333, 0.0958], ["Si", 0.5, 0.6667, 0.0958], ["Si", 0.5, 0.1667, 0.0958], ["Si", 0.6667, 0.5, 0.0958], ["Si", 0.8333, 0.8333, 0.0958], ["Si", 0.6667, 1.0, 0.0958], ["Si", 0.8333, 0.3333, 0.0958], ["Si", 0.0, 0.6667, 0.0958], ["Si", 0.0, 0.1667, 0.0958], ["C", 0.1667, 0.6667, 0.1078], ["C", 0.3333, 0.0, 0.1078], ["C", 0.1667, 0.1667, 0.1078], ["C", 0.3333, 0.5, 0.1078], ["C", 0.5, 0.8333, 0.1078], ["C", 0.5, 0.3333, 0.1078], ["C", 0.6667, 0.6667, 0.1078], ["C", 0.8333, 0.0, 0.1078], ["C", 0.6667, 0.1667, 0.1078], ["C", 0.8333, 0.5, 0.1078], ["C", 0.0, 0.8333, 0.1078], ["C", 0.0, 0.3333, 0.1078], ["Si", 0.1667, 0.6667, 0.1437], ["Si", 0.3333, 0.0, 0.1437], ["Si", 0.1667, 0.1667, 0.1437], ["Si", 0.3333, 0.5, 0.1437], ["Si", 0.5, 0.8333, 0.1437], ["Si", 0.5, 0.3333, 0.1437], ["Si", 0.6667, 0.6667, 0.1437], ["Si", 0.8333, 0.0, 0.1437], ["Si", 0.6667, 0.1667, 0.1437], ["Si", 0.8333, 0.5, 0.1437], ["Si", 0.0, 0.8333, 0.1437], ["Si", 0.0, 0.3333, 0.1437], ["C", 1.0, 0.5, 0.1556], ["C", 0.1667, 0.8333, 0.1556], ["C", 0.0, 0.0, 0.1556], ["C", 0.1667, 0.3333, 0.1556], ["C", 0.3333, 0.6667, 0.1556], ["C", 0.3333, 0.1667, 0.1556], ["C", 0.5, 0.5, 0.1556], ["C", 0.6667, 0.8333, 0.1556], ["C", 0.5, 1.0, 0.1556], ["C", 0.6667, 0.3333, 0.1556], ["C", 0.8333, 0.6667, 0.1556], ["C", 0.8333, 0.1667, 0.1556], ["Si", 1.0, 0.5, 0.1916], ["Si", 0.1667, 0.8333, 0.1916], ["Si", 0.0, 0.0, 0.1916], ["Si", 0.1667, 0.3333, 0.1916], ["Si", 0.3333, 0.6667, 0.1916], ["Si", 0.3333, 0.1667, 0.1916], ["Si", 0.5, 0.5, 0.1916], ["Si", 0.6667, 0.8333, 0.1916], ["Si", 0.5, 1.0, 0.1916], ["Si", 0.6667, 0.3333, 0.1916], ["Si", 0.8333, 0.6667, 0.1916], ["Si", 0.8333, 0.1667, 0.1916], ["C", 0.1667, 0.6667, 0.2036], ["C", 0.3333, 0.0, 0.2036], ["C", 0.1667, 0.1667, 0.2036], ["C", 0.3333, 0.5, 0.2036], ["C", 0.5, 0.8333, 0.2036], ["C", 0.5, 0.3333, 0.2036], ["C", 0.6667, 0.6667, 0.2036], ["C", 0.8333, 0.0, 0.2036], ["C", 0.6667, 0.1667, 0.2036], ["C", 0.8333, 0.5, 0.2036], ["C", 0.0, 0.8333, 0.2036], ["C", 0.0, 0.3333, 0.2036], ["H", 0.1667, 0.6667, 0.2239], ["H", 0.3333, 0.0, 0.2239], ["H", 0.1667, 0.1667, 0.2239], ["H", 0.3333, 0.5, 0.2239], ["H", 0.5, 0.8333, 0.2239], ["H", 0.5, 0.3333, 0.2239], ["H", 0.6667, 0.6667, 0.2239], ["H", 0.8333, 0.0, 0.2239], ["H", 0.6667, 0.1667, 0.2239], ["H", 0.8333, 0.5, 0.2239], ["H", 0.0, 0.8333, 0.2239], ["H", 0.0, 0.3333, 0.2239], ["Ga", 0.1653, 0.9905, 0.6345], ["Ga", 0.3684, 0.0898, 0.7417], ["O", 0.7566, 0.45, 0.9045], ["Ba", 0.9656, 0.1313, 0.6417], ["O", 0.5284, 0.1371, 0.8909], ["O", 0.8305, 0.6553, 0.5542], ["O", 0.663, 0.5131, 0.6038], ["O", 0.3183, 0.1888, 0.9697], ["O", 0.5081, 0.5076, 0.5542], ["O", 0.0546, 0.6157, 0.781], ["Ba", 0.4848, 0.2275, 0.6886], ["Ba", 0.2126, 0.6086, 0.8158], ["O", 0.1766, 0.3792, 0.6596], ["O", 0.3161, 0.6406, 0.5544], ["Ba", 0.4587, 0.0327, 0.7984], ["O", 0.8639, 0.0638, 0.9223], ["Ba", 0.0318, 0.9735, 0.7101], ["Ba", 0.2261, 0.3695, 0.575], ["O", 0.6593, 0.34, 0.5547], ["O", 0.5249, 0.0643, 0.7503], ["O", 0.0955, 0.8401, 0.6107], ["O", 0.0088, 0.3523, 0.6104], ["Ba", 0.2265, 0.0347, 0.8612], ["O", 0.9863, 0.4511, 0.5515], ["Ba", 0.7974, 0.203, 0.5763], ["Ba", 0.2804, 0.4071, 0.7049], ["N", 0.6132, 0.4311, 0.8578], ["O", 0.0867, 0.8527, 0.8957], ["O", 0.2076, 0.6005, 0.7115], ["Ba", 0.6308, 0.5932, 0.7483], ["O", 0.4258, 0.609, 0.7705], ["O", 0.1162, 0.0868, 0.8199], ["Ba", 0.823, 0.3774, 0.7911], ["O", 0.728, 0.7143, 0.7938], ["O", 0.6564, 0.3531, 0.9685], ["Ba", 0.6925, 0.0292, 0.7157], ["O", 0.991, 0.1839, 0.708], ["O", 0.5081, 0.0188, 0.966], ["Ba", 0.4063, 0.395, 0.6327], ["O", 0.755, 0.7999, 0.7171], ["Ba", 0.2059, 0.3384, 0.9536], ["O", 0.7449, 0.9951, 0.6131], ["Ba", 0.6693, 0.7421, 0.6725], ["O", 0.8572, 0.6738, 0.9685], ["Ba", 0.0283, 0.6592, 0.9387], ["Ga", 0.7777, 0.9455, 0.8955], ["Ba", 0.5397, 0.7825, 0.584], ["O", 0.3538, 0.0597, 0.6456], ["O", 0.5443, 0.3287, 0.7967], ["Ba", 0.8213, 0.3061, 0.8626], ["O", 0.4599, 0.4883, 0.9703], ["O", 0.8146, 0.0599, 0.8677], ["Ba", 0.6478, 0.5691, 0.94], ["O", 0.0155, 0.9124, 0.6595], ["O", 0.1852, 0.846, 0.9676], ["Ba", 0.6021, 0.0626, 0.6425], ["O", 0.1711, 0.1435, 0.6154], ["O", 0.711, 0.2212, 0.6813], ["O", 0.3172, 0.5709, 0.6143], ["O", 0.0716, 0.5829, 0.6493], ["Ba", 0.9714, 0.4, 0.6896], ["Ba", 0.4302, 0.5259, 0.8729], ["Ba", 0.2781, 0.7393, 0.7494], ["O", 0.2388, 0.8549, 0.8316], ["Ga", 0.8442, 0.9945, 0.9553], ["O", 0.5162, 0.8159, 0.8161], ["Ga", 0.5674, 0.3277, 0.8899], ["O", 0.9884, 0.4658, 0.9683], ["Ba", 0.3645, 0.0615, 0.5824], ["O", 0.3029, 0.6295, 0.9679], ["Ba", 0.0352, 0.8394, 0.797], ["Ba", 0.3091, 0.0495, 0.9343], ["N", 0.9994, 0.1662, 0.541], ["O", 0.86, 0.1647, 0.97], ["Ba", 0.8485, 0.6841, 0.8764], ["N", 0.678, 0.8311, 0.9654], ["Ba", 0.124, 0.6442, 0.5829], ["O", 0.6706, 0.1509, 0.8277], ["O", 0.7274, 0.8604, 0.551], ["Ba", 0.9672, 0.921, 0.5755], ["Ba", 0.2746, 0.7979, 0.6769], ["O", 0.2325, 0.0156, 0.7677], ["O", 0.3998, 0.2771, 0.7347], ["Ba", 0.8689, 0.0688, 0.8212], ["Ba", 0.8902, 0.6444, 0.6351], ["O", 0.4148, 0.3409, 0.9049], ["Ga", 0.5503, 0.4178, 0.8258], ["N", 0.5223, 0.9966, 0.5589], ["Ga", 0.6652, 0.5026, 0.5694], ["O", 0.1599, 0.8507, 0.5544], ["O", 0.5468, 0.8813, 0.6765], ["O", 0.9852, 0.3658, 0.8236], ["O", 0.2876, 0.9746, 0.7127], ["Ba", 0.4785, 0.8096, 0.9401], ["Ba", 0.7377, 0.2432, 0.9385], ["Ga", 0.5416, 0.6778, 0.8002], ["O", 0.4378, 0.507, 0.8218], ["O", 0.5142, 0.474, 0.6763], ["O", 0.2959, 0.1844, 0.5515], ["Ba", 0.2801, 0.2736, 0.7842], ["Ba", 0.5225, 0.9357, 0.8582], ["O", 0.0164, 0.0243, 0.9687], ["Ga", 0.1474, 0.4796, 0.6333], ["N", 0.6394, 0.7553, 0.8926]]}, "definitions": "The barrier for holes is the channel's valence edge less the insulator's, and that for electrons is the insulator's conduction edge less the channel's. By our own rule, the glass's valence edge passes over one filled level for every 20 anions, which in oxides usually puts it 0.2 to 0.7 eV under the highest, and with nitrogen can put it further. Its conduction edge passes over up to as many empty levels that are spread over fewer than ten atoms.", "run_times": ["r²SCAN and HSE06 on the channel's crystal (8 atoms): 8 s on 16 vCPUs (Intel Xeon).", "melt, quench and vibrations of the glass with PET-MAD, 6 runs (94 atoms): 1,491 to 1,587 s each on 4 vCPUs (AMD EPYC).", "r²SCAN relaxation of the glass in the DFT code, 6 runs (94 atoms): 520 to 1,796 s each on 16 vCPUs (Intel Xeon).", "levels of the glass in the DFT code, once with HSE06 and twice with dielectric-dependent PBE0, 6 runs (94 atoms): 467 to 1,024 s each on 16 vCPUs (Intel Xeon).", "melt and quench of the insulator on the channel with PET-MAD, 10 runs (272 atoms): 1,124 to 1,626 s each on 16 vCPUs (AMD EPYC).", "r²SCAN relaxation of the stack in the DFT code, 10 runs (368 atoms): 373 to 960 s each on 16 vCPUs (Intel Xeon)."]}